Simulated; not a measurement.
{"formula": "Ba3P4O13", "space_group": "P1", "property": "refractive index and optical absorption", "method": {"name": "r²SCAN by independent particles, moved to HSE06's gap, without excitons, local fields, phonons or spin–orbit coupling", "program": "dft", "known_error": "In our tests on 54 crystals with direct gaps over 1.2 eV, it missed the refractive index measured below the gap by 3% on average, while Abbe numbers were about a quarter too high, and absorption near the edge was often only half the measured."}, "notes": ["The onsets share the error of HSE06's gap. In our tests on 19 crystals other than halides to which it gave over 6 eV, HSE06 missed the measured gap, mostly an edge of absorption, by 0.65 eV on average, and was usually too narrow.", "The remaining notes are on the crystal's structure and ground state.", "The gap in r²SCAN is typically 20 to 30% too narrow, by our tests."], "values": {"refractive_index_at_long_wavelengths": 1.63, "electronic_permittivity": 2.65, "refractive_index_at_589_nm": 1.64, "refractive_index_at_589_nm_by_polarisation": {"at 34° from c": 1.63, "at 27° from a": 1.64, "at 45° from b": 1.64}, "birefringence_at_long_wavelengths": 0.011, "birefringence_at_589_nm": 0.011, "abbe_number": 76, "onset_of_direct_absorption_at_1_per_μm_eV": 7.82, "onset_above_band_gap_eV": 0.68, "onset_of_direct_absorption_at_10_per_μm_eV": 8.6, "direct_absorption_at_589_nm_per_μm": 0, "efficiency_of_an_ideal_solar_cell_0.5_μm_thick_by_direct_absorption_percent": 0.0}, "structure": {"cell": {"a": 5.707, "b": 7.271, "c": 8.041, "alpha": 83.44, "beta": 75.96, "gamma": 70.61}, "sites": [["Ba", "1a", 0, 0, 0], ["Ba", "1a", 0.2882, 0.1737, 0.4493], ["Ba", "1a", 0.6488, 0.5931, 0.2227], ["P", "1a", 0.3073, 0.3934, 0.038], ["P", "1a", 0.6312, 0.7955, 0.762], ["P", "1a", 0.6443, 0.3769, 0.6998], ["P", "1a", 0.9709, 0.7796, 0.4226], ["O", "1a", 0.0354, 0.5618, 0.413], ["O", "1a", 0.1009, 0.2981, 0.1056], ["O", "1a", 0.1913, 0.8606, 0.3614], ["O", "1a", 0.2145, 0.6129, 0.0457], ["O", "1a", 0.3893, 0.9093, 0.7082], ["O", "1a", 0.4036, 0.3445, 0.8337], ["O", "1a", 0.5375, 0.2961, 0.1185], ["O", "1a", 0.5802, 0.4002, 0.5276], ["O", "1a", 0.6516, 0.8365, 0.9357], ["O", "1a", 0.6738, 0.5669, 0.7627], ["O", "1a", 0.7497, 0.8933, 0.3371], ["O", "1a", 0.871, 0.8255, 0.6281], ["O", "1a", 0.8818, 0.2176, 0.7213]], "relaxed_in": "r²SCAN", "starting_structure": "a calculated one from the Materials Project"}, "ground_state": {"method": "r²SCAN", "program": "dft", "energy_above_hull_meV_per_atom": 2, "magnetic_order": "none"}, "notes_on_the_results": {"notes": ["Every transition is moved up by 1.11 eV, which makes the least direct gap 7.15 eV, as in HSE06. That is also its band gap, to within 0.02 eV.", "The transition across r²SCAN's least direct gap, at Γ, is weak: its Kane energy 2|p|²/m is 0.02 eV, as a mean over polarisations. The first transition at that point whose mean Kane energy is 1 eV or more lies 1.34 eV higher.", "Direct absorption that is under 1 per μm, but can still matter in a thick piece, begins at the least direct gap of 7.15 eV.", "Some polarisation reaches 1 per μm at 7.65 eV, and at 8.08 eV all of them do, a spread of 0.43 eV. The first polarisation lies at 44° from c and the last at 42° from b, 85° apart.", "Up to 14 eV, the mean ε₂, smoothed by 0.1 eV, has a peak of 3.3 at 10.8 eV."]}, "run_times": {"this_property": ["HSE06 single point with band energies (20 atoms, 18 k-points, bands at 8 k-points): 27 s on 16 vCPUs (AMD EPYC).", "r²SCAN single point with independent-particle optics (20 atoms, 60 k-points, 148 bands, k·p interpolation between the k-points): 38 s on 16 vCPUs (AMD EPYC).", "r²SCAN single point with independent-particle optics (20 atoms, 60 k-points, 1 k-point for the optics, 59 empty bands): 21 s on 16 vCPUs (AMD EPYC).", "Together these used 23 vCPU-minutes."]}}